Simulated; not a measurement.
{"formula": "NiTcO5", "space_group": "C2/c", "property": "relaxed structure and formation energy", "method": {"name": "r²SCAN+U (U = 2.4 eV on Ni)", "program": "dft", "known_error": "On oxides and halides with a U in our tests, it missed measured formation enthalpies by 0.03 eV per atom and volumes by 1% on average. Its competing phases and elements may have used any of our builds. Put on one zero, their energies agreed within 0.13 meV per atom in nine of ten, but about one magnetic run in fifty ended in another state."}, "notes": ["DFT took every step of the relaxation. No distortion of lower symmetry was looked for, except any that an order of spins or orbitals brings, so the crystal may be unstable against one.", "The hull is built from a list of measured and predicted phases of these elements, in the same method. Most of those were relaxed by a learned potential and then loosely by DFT, which in a few left the potential's cell as it was.", "The energies of the metals with a U, and of O₂, F₂ and Cl₂, each have a shift that is fitted to measured formation enthalpies.", "The density takes Tc's mass number as 98.", "A label such as O1 counts that element's sites, in the structure's order.", "The formation energy is relative to Ni's fitted energy, hcp Tc and O₂'s fitted energy.", "Our list of phases has no other structure of this formula, so none was compared.", "Technetium has no stable isotope, so this crystal is radioactive.", "Its gap is called direct or indirect in the zone of the magnetic cell, which is twice as large as the crystal's primitive cell and folds its bands.", "In our tests on oxides, the gap in r²SCAN with a U missed measured ones by 0.5 eV on average, and was about as often too wide as too narrow.", "r²SCAN+U can choose the wrong magnetic order, or give one to a crystal that really has none."], "caution": "Some of these results are doubtful; see the notes after them.", "structure": {"cell": {"a": 6.93, "b": 9.024, "c": 7.183, "beta": 111.94}, "sites": [["Ni", "4a", 0, 0, 0], ["Tc", "4e", 0, 0.3261, 0.25], ["O", "4e", 0, 0.9296, 0.25], ["O", "8f", 0.1032, 0.2133, 0.1204], ["O", "8f", 0.1929, 0.4342, 0.4168]], "relaxed_in": "r²SCAN+U (U = 2.4 eV on Ni)", "before_relaxation": {"source": "a calculated one from the Alexandria database", "space_group": "C2/c", "cell": {"a": 7.159, "b": 9.161, "c": 7.32, "beta": 111.89}, "sites": [["Ni", "4a", 0, 0, 0], ["Tc", "4e", 0, 0.3316, 0.25], ["O", "4e", 0, 0.936, 0.25], ["O", "8f", 0.0891, 0.2183, 0.1108], ["O", "8f", 0.1954, 0.4401, 0.4067]]}}, "values": {"formation_energy_eV_per_atom": -1.225, "energy_above_hull_meV_per_atom": 175, "band_gap_eV": 0.87, "gap_is_direct": true, "least_direct_gap_eV": 0.87, "density_g_per_cm3": 3.77, "volume_Å3_per_atom": 14.88, "magnetic_order": "antiferromagnetic", "kind_of_order_is_decided_in_this_method": true, "net_moment_μB_per_formula_unit": 0.0, "dimensions_of_bonding": 3, "is_polar": false, "nearest_neighbours_Å": {"Tc–O": 1.71, "Ni–O": 1.9}, "neighbours": {"Ni": "6 O (2 at 1.90, 2 at 2.07 and 2 at 2.12 Å) [NiO₆ octahedron, uneven bonds]", "Tc": "4 O (2 at 1.71 and 2 at 1.73 Å) [TcO₄ tetrahedron]", "O1": "2 Ni at 1.90 Å (141° apart)", "O2": "1 Tc at 1.71 Å and 1 Ni at 2.12 Å (Tc–O–Ni 128°)", "O3": "1 Tc at 1.73 Å and 1 Ni at 2.07 Å (Tc–O–Ni 144°)"}, "shortest_distances_of_other_pairs_Å": {"Ni–Tc": 3.45, "Ni–Ni": 3.59}, "lowest_mixture_of_other_formulas": [{"formula": "NiTc2O8", "space_group": "P-3", "share_of_atoms": 0.786, "formation_energy_eV_per_atom": -1.555, "structure_is_by_analogy": true}, {"formula": "Ni7O8", "space_group": "Fm-3m", "share_of_atoms": 0.153, "formation_energy_eV_per_atom": -1.166, "structure_is_from": "our own calculations"}, {"formula": "O2", "share_of_atoms": 0.061}], "energy_above_that_mixture_meV_per_atom": 175}, "notes_on_the_results": {"notes": ["Through its 6 O, Ni shares corners with 2 Ni (Ni–O–Ni 141°) and 4 Tc. Through its 4 O, Tc shares corners with 4 Ni.", "Started from a learned potential's guess instead, DFT relaxes the crystal into another form, which isn't clearly lower.", "Occupations of the d shells' natural orbitals, out of 1 for each spin, with U = 2.4 eV on Ni: Ni, majority 1.00 × 2, 0.99, 0.98, 0.97 and minority 0.99 × 2, 0.91, 0.22, 0.10."]}, "run_times": {"relaxation_and_ground_state": ["The learned potential PET-OMat, first guess at the structure, which DFT may not use (14 atoms): 11 s on 4 vCPUs (AMD EPYC).", "r²SCAN+U single point, 9 runs (14 atoms): from 14 s to 29 s (both of those: 96 k-points, spin-polarised, light settings) on 4 vCPUs (Intel Xeon), summing to 2.9 min.", "r²SCAN+U single point, 40 runs (spin-polarised): from 8 s (14 atoms, 100 k-points, light settings) to 1.7 min (28 atoms, 96 k-points) on 16 vCPUs (Intel Xeon), summing to 22 min.", "r²SCAN+U relaxation, 13 runs (spin-polarised): from 11 s (14 atoms, 45 k-points, 2 steps) to 3.2 min (28 atoms, 128 k-points, 2 steps) on 16 vCPUs, summing to 18 min.", "r²SCAN+U single point (28 atoms, 48 k-points, spin-polarised, light settings): 5.5 min on 16 vCPUs (Intel Xeon).", "r²SCAN+U single point with band energies, 3 runs (28 atoms, 96 k-points, spin-polarised): from 40 s (bands at 17 k-points) to 90 s (bands at 123 k-points) on 16 vCPUs (Intel Xeon), summing to 3.0 min.", "Together these used 13 vCPU-hours."]}}